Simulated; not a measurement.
{"formula": "Ba2SrNpO6", "space_group": "P2_1/c", "property": "magnetic ground state among collinear orders", "method": {"name": "r²SCAN+U (U = 1 eV on Np)", "program": "dft", "known_error": "Our tests don't give its error for the magnetic order of a compound of Np or Pu, and it can choose the wrong order, or give one to a crystal that really has none."}, "notes": ["The moments are spins alone, and a site's is that within a sphere whose radius is about 0.4 of its atom's shortest bond.", "A label such as O1 counts that element's sites, in the structure's order.", "The values with spin–orbit coupling rest on a further run, with no atom moved and the spins started along c. All the others leave it out. A small change in an actinide's spin doesn't show that the coupling matters little.", "The moments on neptunium are the spins alone, without the orbital moment, which opposes the spin and is usually as large or larger. The real moments on neptunium, and their order, may be quite different, or they may vanish.", "With spin–orbit coupling a gap in r²SCAN+U is usually too narrow, so it needn't be nearer the real one than the gap without."], "caution": "Some of these results are doubtful; see the notes after them.", "values": {"magnetic_order": "antiferromagnetic", "kind_of_order_is_decided_in_this_method": false, "net_moment_μB_per_formula_unit": 0.0, "site_moments_μB": {"Np": [1.06, -1.06], "O1": [0.05, -0.05], "O2": [0.05, -0.05], "O3": [0.05, -0.05]}, "with_spin_orbit": {"sizes_of_spin_moments_μB": {"Np": 0.98}}, "without_it_on_the_same_k_points": {"sizes_of_spin_moments_μB": {"Np": 1.06}}, "list_of_orders": [{"order": "the ground state's order (spins opposed in all of the Np–Np pairs at 6.23 Å, none at 6.26 Å and none at 6.27 Å)", "energy_meV_per_magnetic_atom": -0.4}, {"order": "spins opposed in 1/3 of the Np–Np pairs at 6.23 Å, all at 6.26 Å and none at 6.27 Å", "energy_meV_per_magnetic_atom": -0.4}, {"order": "spins opposed in 1/3 of the Np–Np pairs at 6.23 Å, half at 6.26 Å and all at 6.27 Å", "energy_meV_per_magnetic_atom": -0.3}, {"order": "spins opposed in 2/3 of the Np–Np pairs at 6.23 Å, half at 6.26 Å and none at 6.27 Å", "energy_meV_per_magnetic_atom": -0.2}, {"order": "parallel spins", "energy_meV_per_magnetic_atom": 0}]}, "structure": {"cell": {"a": 6.236, "b": 6.271, "c": 10.767, "beta": 125.05}, "sites": [["Ba", "4e", 0.2575, 0.0322, 0.7495], ["Sr", "2a", 0, 0, 0], ["Np", "2d", 0.5, 0, 0.5], ["O", "4e", 0.1883, 0.0277, 0.2737], ["O", "4e", 0.2794, 0.6927, 0.0419], ["O", "4e", 0.3606, 0.2356, 0.0503]], "relaxed_in": "r²SCAN+U (U = 1 eV on Np)", "starting_structure": "a calculated one from the Alexandria database"}, "ground_state": {"method": "r²SCAN+U", "program": "dft", "energy_above_hull_meV_per_atom": 0}, "notes_on_the_results": {"notes": ["By their coarse meshes of k-points, the list's energies can be several meV off.", "The lowest orders that were compared lie within 1 meV per magnetic atom of each other, so in this method the crystal would order only below about 10 K, if at all, unless other pairs of spins couple more strongly.", "The magnetic order is undecided, since the lowest states are too close to rank with confidence. One of them has a net moment of 1.0 μB per formula unit, and the values are for another. Spins are opposed in all of the Np–Np pairs at 6.23 Å and in none at 6.26 Å. The spins form alternating (1 0 −2) layers, 5.1 Å apart. With its spins parallel, the net moment is 1.00 μB per formula unit, which counts the spin outside the spheres too.", "This is the lowest state found from nine collinear starts. The list's distances and energies, per Np, are from rougher runs with fewer k-points, on the structure relaxed from parallel spins. With the full k-points, and relaxed only where that promised a gain, this state lies 0.4 meV per Np below parallel spins. Relaxing this order promised next to no gain, so its structure is the one to which the parallel start relaxed. The list leaves out further states, from −0.1 up.", "The electrons with a U may settle in several states, and this is the lowest that a search found in this cell.", "The ground state's band edges weren't searched for again with spin–orbit coupling, so its gap with that may be too wide."]}}